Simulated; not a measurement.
{"formula": "Cs2Sc2Sb2S", "space_group": "I4/mmm", "property": "relaxed structure and formation energy", "method": {"name": "r²SCAN+rVV10", "program": "dft"}, "notes": ["A learned potential took the relaxation's first steps, and DFT finished it. No distortion of lower symmetry was looked for, except any that an order of spins or orbitals brings, so the crystal may be unstable against one.", "The values with spin–orbit coupling rest on a further run, with no atom moved. All the others leave it out.", "The hull is built from a list of measured and predicted phases of these elements, in the same method. Most of those were relaxed by a learned potential and then loosely by DFT, which in a few left the potential's cell as it was.", "In our tests the cohesive energies of 22 transition metals missed by 0.4 eV per atom on average, and a compound carries its elements' errors in proportion.", "The states at the Fermi level are averaged over about 0.1 eV.", "Our list of phases has no other structure of this formula, so none was compared."], "values": {"formation_energy_eV_per_atom": -1.259, "energy_above_hull_meV_per_atom": 0, "cohesive_energy_eV_per_atom": 3.92, "band_gap_eV": 0.0, "states_at_fermi_level_per_eV_per_atom": 0.27, "unenhanced_sommerfeld_coefficient_mJ_per_K2_per_mol_of_atoms": 0.64, "density_g_per_cm3": 4.48, "volume_Å3_per_atom": 33.44, "magnetic_order": "none", "formation_energy_with_spin_orbit_eV_per_atom": -1.261, "band_gap_with_spin_orbit_eV": 0.0, "dimensions_of_bonding": 3, "is_polar": false, "nearest_neighbours_Å": {"Sc–S": 2.47, "Sc–Sb": 3.11, "Cs–S": 3.5}, "neighbours": {"Cs": "1 S at 3.50 Å and 5 Sb (4 at 3.85 and 1 at 4.18 Å)", "Sc": "2 S at 2.47 Å (180° apart), 4 Sb at 3.11 Å and 4 Sc at 3.49 Å", "Sb": "4 Sc at 3.11 Å, 1 Sb at 3.79 Å and 5 Cs (4 at 3.85 and 1 at 4.18 Å)", "S": "4 Sc at 2.47 Å and 2 Cs at 3.50 Å [SSc₄Cs₂ octahedron]"}, "lowest_mixture_of_other_formulas": [{"formula": "Cs3ScSb2", "space_group": "Ibam", "share_of_atoms": 0.429, "formation_energy_eV_per_atom": -0.788, "structure_is_by_analogy": true}, {"formula": "ScSb", "space_group": "Fm-3m", "share_of_atoms": 0.286, "formation_energy_eV_per_atom": -1.13, "structure_is_from": "the Materials Project"}, {"formula": "CsScS2", "space_group": "P6_3/mmc", "share_of_atoms": 0.286, "formation_energy_eV_per_atom": -2.014, "structure_is_by_analogy": true}], "energy_above_that_mixture_meV_per_atom": -23}, "structure": {"cell": {"a": 4.943, "c": 19.164}, "sites": [["Cs", "4e", 0, 0, 0.1828], ["Sc", "4c", 0, 0.5, 0], ["Sb", "4e", 0, 0, 0.4011], ["S", "2a", 0, 0, 0]], "relaxed_in": "r²SCAN+rVV10", "before_relaxation": {"source": "a calculated one from the Alexandria database", "space_group": "I4/mmm", "cell": {"a": 4.978, "c": 19.76}, "sites": [["Cs", "4e", 0, 0, 0.178], ["Sc", "4c", 0, 0.5, 0], ["Sb", "4e", 0, 0, 0.4036], ["S", "2a", 0, 0, 0]]}}, "notes_on_the_results": {"notes": ["The crystal's strongest bonds, judged by their lengths, formed layers before its relaxation, and now form a three-dimensional network. A bond that joins them, Cs–Sb, has shortened from 4.46 to 4.18 Å.", "The formation energy is relative to bcc Cs, hcp Sc (ferromagnetic in r²SCAN+rVV10, unlike the real metal; the moments lower that metal by about 40 meV per Sc atom), rhombohedral Sb and orthorhombic S₈.", "The relaxed crystal is itself among the listed phases, one from Alexandria.", "No moments survive from a start with parallel spins.", "It has no gap, as the valence and conduction bands overlap, by at least 0.37 eV.", "With spin–orbit coupling it has no gap, as the valence and conduction bands overlap by at least 0.20 eV. Without it there is none, as they overlap by at least 0.37 eV. The two overlaps come from different k-points, so a change in them needn't all be the coupling's."], "on_the_method": {"known_error": "On compounds with a large volume per atom in our tests, it missed measured formation enthalpies by 0.06 eV per atom and volumes by 1.7% on average. Its competing phases and elements may have used any of our builds. Put on one zero, their energies agreed within 0.13 meV per atom in nine of ten, but about one magnetic run in fifty ended in another state."}}, "run_times": {"relaxation_and_ground_state": ["The learned potential PET-MAD, first guess at the structure, which DFT may not use (7 atoms): 14 s on 4 vCPUs (Intel Xeon).", "r²SCAN+rVV10 single point, 4 runs (7 atoms): from 5 s (147 k-points, light settings) to 13 s (75 k-points, spin-polarised) on 4 vCPUs (AMD EPYC), summing to 33 s.", "r²SCAN+rVV10 relaxation (7 atoms, 243 k-points, 5 steps): 9 s on 16 vCPUs (AMD EPYC).", "r²SCAN+rVV10 single point with band energies, 2 runs (7 atoms, 243 k-points): 8 s (bands at 127 k-points) and 11 s (bands at 315 k-points) on 16 vCPUs (AMD EPYC).", "r²SCAN+rVV10 single point with band energies (7 atoms, 243 k-points, bands at 21 k-points): 11 s on 4 vCPUs (AMD EPYC).", "r²SCAN+rVV10 single point with density of states (7 atoms, 72 k-points, 576-point k-mesh for the density of states): 8 s on 4 vCPUs (AMD EPYC).", "r²SCAN+rVV10+SOC single point with density of states (7 atoms, 72 k-points, 576-point k-mesh for the density of states): 13 s on 16 vCPUs (AMD EPYC).", "r²SCAN+rVV10+SOC single point with band energies (7 atoms, 72 k-points, bands at 12 k-points): 29 s on 16 vCPUs (AMD EPYC).", "Together these used 23 vCPU-minutes."]}}